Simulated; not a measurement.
{"formula": "Ca2Ag3Al5", "space_group": "P-4m2", "property": "Bader charges", "method": {"name": "r²SCAN, with Bader's analysis of the density", "program": "our DFT code", "known_error": "In our tests on over 100 crystals, our DFT code's and VASP's mean charges of an element differed by 0.01 e in the median, and by about 0.3 e at most, in perchlorates, where our DFT code's match a calculation with all the electrons."}, "notes": ["Sites are numbered by element in the order of the structure's list, and are given only where an element's atoms differ by 0.05 e or more.", "A Bader charge is not an oxidation state: in a salt it's usually smaller, and in an alloy it also counts how the atoms share the space.", "Our own script averages the atoms' charges, and gives any maximum of the density on a bond between two like atoms of a non-metal or metalloid to those atoms.", "Electrons between the atoms, as in an electride, count as an atom's unless the density has a maximum there."], "values": {"mean_charges_e": {"Ca": 1.39, "Ag": -1.02, "Al": 0.05}, "charges_of_unlike_sites_e": {"Ag1": -0.5, "Ag2": -1.28, "Al1": 0.77, "Al2": -0.06, "Al3": -0.06, "Al4": -0.19}, "mean_basin_volumes_Å3": {"Ca": 14.7, "Ag": 26.4, "Al": 19.9}}, "structure": {"cell": {"a": 4.135, "c": 12.16}, "sites": [["Ca", "2g", 0, 0.5, 0.2477], ["Ag", "1a", 0, 0, 0], ["Ag", "2g", 0, 0.5, 0.8495], ["Al", "1b", 0.5, 0.5, 0], ["Al", "1c", 0.5, 0.5, 0.5], ["Al", "1d", 0, 0, 0.5], ["Al", "2g", 0, 0.5, 0.6393]], "relaxed_in": "r²SCAN", "starting_structure": "a calculated one from the Alexandria database"}, "ground_state": {"method": "r²SCAN", "program": "our DFT code", "energy_above_hull_meV_per_atom": 101, "magnetic_order": "none"}, "run_times": {"this_property": ["Our DFT code, r²SCAN single point with Bader charges (10 atoms, 432 k-points): 50 s on 4 vCPUs (Intel Xeon)."]}}